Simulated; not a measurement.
{"formula": "RbTlMgCl4", "space_group": "P2_1/m", "property": "relaxed structure and formation energy", "method": {"name": "r²SCAN+rVV10", "program": "our DFT code"}, "notes": ["A learned potential took the relaxation's first steps, and DFT finished it. No distortion of lower symmetry was looked for, except any that an order of spins or orbitals brings, so the crystal may be unstable against one.", "The values with spin–orbit coupling rest on a further run, with no atom moved. All the others leave it out. In our tests on six compounds, our DFT code and VASP differed by 0.01 eV per atom on average in the coupling's effect on the formation energy.", "The hull is built from a list of measured and predicted phases of these elements, in the same method. Most of those were relaxed by a learned potential and then loosely by DFT, which in a few left the potential's cell as it was.", "Without spin–orbit coupling, which lowers free atoms of Tl, Pb, Bi and Po, the cohesive energy is too high.", "A label such as Cl1 counts that element's sites, in the structure's order.", "The formation energy is relative to bcc Rb, hcp Tl, hcp Mg and Cl₂ molecules.", "Our list of phases has no other structure of this formula, so none was compared.", "Without spin–orbit coupling, the gap in r²SCAN+rVV10 of a halide of Tl or Pb is typically about 10% too narrow.", "With spin–orbit coupling a gap in r²SCAN+rVV10 is usually too narrow, so it needn't be nearer the real one than the gap without."], "values": {"formation_energy_eV_per_atom": -1.94, "energy_above_hull_meV_per_atom": 55, "cohesive_energy_eV_per_atom": 3.4, "band_gap_eV": 4.27, "gap_is_direct": false, "least_direct_gap_eV": 4.28, "density_g_per_cm3": 3.67, "volume_Å3_per_atom": 29.51, "magnetic_order": "none", "formation_energy_with_spin_orbit_eV_per_atom": -1.914, "band_gap_with_spin_orbit_eV": 3.95, "least_direct_gap_with_spin_orbit_eV": 3.95, "dimensions_of_bonding": 3, "is_polar": false, "nearest_neighbours_Å": {"Mg–Cl": 2.3, "Tl–Cl": 3.17, "Rb–Cl": 3.23}, "neighbours": {"Rb": "8 Cl at 3.23 to 3.62 Å", "Tl": "9 Cl at 3.17 to 3.78 Å and 1 Mg at 3.62 Å", "Mg": "4 Cl (1 at 2.30, 2 at 2.31 and 1 at 2.34 Å) [MgCl₄ tetrahedron, angles 104 to 112°]", "Cl1": "1 Mg at 2.34 Å, 4 Tl (1 at 3.23, 1 at 3.52 and 2 at 3.78 Å) and 1 Rb at 3.25 Å", "Cl2": "1 Mg at 2.30 Å, 1 Tl at 3.18 Å and 3 Rb (1 at 3.23 and 2 at 3.62 Å)", "Cl3": "1 Mg at 2.31 Å, 2 Tl at 3.17 and 3.50 Å and 2 Rb at 3.40 and 3.45 Å"}, "shortest_distances_of_other_pairs_Å": {"Rb–Mg": 3.98}, "lowest_mixture_of_other_formulas": [{"formula": "RbMgCl3", "space_group": "P6_3/mmc", "share_of_atoms": 0.714, "formation_energy_eV_per_atom": -2.307, "structure_is_from": "the Materials Project"}, {"formula": "TlCl", "space_group": "Pm-3m", "share_of_atoms": 0.286, "formation_energy_eV_per_atom": -1.214, "structure_is_from": "the Materials Project"}], "energy_above_that_mixture_meV_per_atom": 55}, "structure": {"cell": {"a": 6.645, "b": 7.068, "c": 9.456, "beta": 111.52}, "sites": [["Rb", "2e", 0.1725, 0.25, 0.4102], ["Tl", "2e", 0.3265, 0.25, 0.9797], ["Mg", "2e", 0.705, 0.25, 0.7849], ["Cl", "2e", 0.8846, 0.25, 0.0489], ["Cl", "2e", 0.941, 0.25, 0.6573], ["Cl", "4f", 0.524, 0.4914, 0.2823]], "relaxed_in": "r²SCAN+rVV10", "before_relaxation": {"source": "a calculated one from the Alexandria database", "space_group": "P2_1/m", "cell": {"a": 7.4, "b": 7.443, "c": 9.181, "beta": 109.21}, "sites": [["Rb", "2e", 0.22, 0.25, 0.4343], ["Tl", "2e", 0.2981, 0.25, 0.9615], ["Mg", "2e", 0.7396, 0.25, 0.804], ["Cl", "2e", 0.9255, 0.25, 0.0656], ["Cl", "2e", 0.9331, 0.25, 0.6466], ["Cl", "4f", 0.473, 0.5048, 0.2569]]}}, "notes_on_the_results": {"notes": ["Through its 9 Cl, Tl shares faces with 2 Tl and 1 Mg, edges with 2 Tl and 3 Mg, and corners with 4 Tl. Through its 4 Cl, Mg shares a face with 1 Tl, and edges with 3 Tl. That count leaves out Rb.", "No moments survive from a start with parallel spins.", "The band gap is indirect, from a point near k = (0.5, 0.13, 0) to a point near k = (0.5, 0.3, 0). At their nearest, the two edges' k-points lie 0.15 Å⁻¹ apart. The least direct gap lies at a point near k = (0.5, 0.29, 0). Here k is in the reciprocal axes of the conventional cell."], "on_the_method": {"known_error": "On compounds with a large volume per atom in our tests, it missed measured formation enthalpies by 0.06 eV per atom and volumes by 1.7% on average. Its competing phases and elements may have used any of our builds. Put on one zero, their energies agreed within 0.13 meV per atom in nine of ten, but about one magnetic run in fifty ended in another state."}}, "run_times": {"relaxation_and_ground_state": ["The learned potential PET-MAD, first guess at the structure, which DFT may not use (14 atoms): 13 s on 4 vCPUs (AMD EPYC).", "Our DFT code, r²SCAN+rVV10 single point, 2 runs (14 atoms): 11 s (20 k-points) and 30 s (24 k-points, spin-polarised) on 4 vCPUs (Intel Xeon).", "Our DFT code, r²SCAN+rVV10 relaxation, 3 runs (14 atoms): from 4 s (24 k-points, 2 steps) to 15 s (24 k-points, 9 steps) on 16 vCPUs, summing to 26 s.", "Our DFT code, r²SCAN+rVV10 single point with band energies, 3 runs (14 atoms, 24 k-points): from 5 s (bands at 64 k-points) to 12 s (bands at 85 k-points) on 16 vCPUs, summing to 22 s.", "Our DFT code, r²SCAN+rVV10+SOC single point with band energies, 2 runs (14 atoms, 20 k-points): 9 s (with a search for the band edges over many further k-points) and 15 s (bands at 16 k-points) on 16 vCPUs (Intel Xeon).", "Together these used 23 vCPU-minutes."]}}